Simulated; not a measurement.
{"formula": "CsTeSe3", "space_group": "P2_1/c", "property": "self-trapping of a carrier as a small polaron", "of": {"carrier": "hole"}, "method": {"name": "r²SCAN+rVV10 supercell at one k-point, searched from several distortions in PBEsol, with the carrier's self-interaction avoided by taking its energy from an orbital of the distorted, neutral cell and its forces from a run with a twentieth of it, and corrected for the cell's size", "program": "VASP 6.6.1, with our DFT code for the permittivities, and pydefect 0.10.1 for the correction", "known_error": "In 34 cases in oxides and halides, of which only three were free holes, it agreed with measurement on whether a carrier traps itself."}, "notes": ["A starting distortion around a single atom was calculated for Se and Te, and for no other element. A lower state may have been missed, since the starting structures covered two of the three sites of Se.", "Only a few of the crystal's bonds and sites were distorted, so a trap elsewhere isn't ruled out.", "The values leave out spin–orbit coupling.", "The remaining notes are on the crystal's structure and ground state.", "Without spin–orbit coupling, a narrow gap in r²SCAN+rVV10 of a compound of Sb, Te, Hg or Tl can be too wide as well as too narrow."], "values": {"trapping_energy_eV": 0.0}, "structure": {"cell": {"a": 7.44, "b": 6.756, "c": 13.426, "beta": 95.66}, "sites": [["Cs", "4e", 0.1384, 0.1104, 0.3568], ["Te", "4e", 0.3762, 0.5663, 0.6246], ["Se", "4e", 0.1151, 0.5975, 0.4678], ["Se", "4e", 0.3469, 0.0059, 0.7095], ["Se", "4e", 0.4528, 0.1982, 0.5798]], "relaxed_in": "r²SCAN+rVV10", "starting_structure": "a calculated one from the Materials Project"}, "ground_state": {"method": "r²SCAN+rVV10", "program": "our DFT code", "energy_above_hull_meV_per_atom": 0, "magnetic_order": "none"}, "notes_on_the_results": {"notes": ["The supercell has 60 atoms, and its images lie 10.1 Å apart. In that cell, at one mean-value k-point, away from Γ, VASP relaxed six starting distortions with PBEsol, and then with r²SCAN+rVV10 the lowest that stayed localised and the likeliest that didn't. In r²SCAN+rVV10, at that k-point, the undistorted cell's highest filled orbital is 69% on Se and 31% on Te, counting only what lies within spheres about the atoms.", "No self-trapped hole was found. Held on a pair of Se that were 3.89 Å apart, it costs 0.46 eV more than a free hole at the valence-band top, and is on the verge of spreading out. So the trapping energy is given as 0. A large polaron, wider than the cell, isn't ruled out."]}, "run_times": {"this_property": ["Our DFT code, r²SCAN single point (20 atoms, 18 k-points): 13 s on 4 vCPUs (Intel Xeon 6975P-C).", "Our DFT code, r²SCAN single point (20 atoms, 60 k-points): 12 s on 16 vCPUs (AMD EPYC).", "Our DFT code, r²SCAN single point with band energies, 3 runs (20 atoms, 18 k-points): from 16 s (bands at 10 k-points) to 97 s (bands at 26 k-points) on 4 vCPUs, summing to 3.1 min.", "Our DFT code, r²SCAN DFPT Γ-point phonons, permittivity and Born charges with their ground state (20 atoms, 36 k-points, further k-points of its own for the field's response): 4.0 min on 16 vCPUs (AMD EPYC).", "pydefect, finite-size charge corrections, 2 runs: 3 to 5 s each on 4 vCPUs (AMD EPYC)."]}}